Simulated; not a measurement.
{"fragment": "CH2CNC", "formula": "C3H2N", "face": "Rh(111)", "about": "Part of a network of reactions for the thermal atomic layer deposition of Rh on itself. The slab was cut from the crystal at rev-vdW-DF2's lattice (a = 3.811 Å), and is 6.6 Å thick, with its lowest 50% of atoms held. In rev-vdW-DF2's tests of this slab with Cl, CO and an adatom, a finer k-mesh than the energies' moved an energy of adsorption by up to 0.01 eV (0.6%), a wider cell (where the site was the same) by 0.04 eV (2.1%), and more held layers by 0.06 eV (3.0%), where the percentages are of those energies' mean size. The clean slab has no moment in rev-vdW-DF2, but r²SCAN+rVV10 has a magnetic state that is 3 meV an atom lower, which isn't used.", "method": "Plane-wave PAW DFT. rev-vdW-DF2 made the structures and vibrations, from starts that learned potentials proposed, and r²SCAN+rVV10, optB88-vdW and RPBE are single points on those structures. optB88-vdW is close kin to rev-vdW-DF2, so their agreement shows little, and RPBE has no dispersion, so it binds large fragments too weakly. A star marks what is adsorbed. Each fragment is alone in its cell on a clean face, where a film that grows is crowded and rough. Energies are electronic, with no zero-point energy unless they say so. The slab is Rh64, with its lowest 32 atoms held, in a cell of 1.01 nm² by 25 Å, with a dipole correction. Its k-mesh is 2×2 shifted for structures and 3×3 shifted for energies, which are extrapolated from a Gaussian smearing of 0.2 eV. Each energy had a search for lower electronic states. rev-vdW-DF2's also tested for a magnet, and the other methods have spin only where it found one. Free molecules and solids were relaxed in rev-vdW-DF2 too, in cells and meshes of their own, and each method has one cutoff for them and the slab. Atoms count as bonded within 1.22 times the sum of their covalent radii plus 0.1 Å, and hollows of different stacking aren't told apart. Wavenumbers are with the slab held still, so by the reduced mass the stretch of a bond to one of its atoms is too low, by up to about half where that atom is much the lighter.", "search": "The learned potential PET-MAD relaxed 112 starts, which were made by docking it at random sites. It then tried 64 changes to the lowest. Another learned potential relaxed 144 more starts. DFT relaxed 5 of the proposed structures.", "known_errors": ["Against 9 binding energies of H, O and small molecules on Ru, Rh and Ir, derived from measurements, the mean absolute error was 0.33 eV (29% of the mean size) in rev-vdW-DF2, 0.49 (43%) in r²SCAN+rVV10, 0.33 (29%) in optB88-vdW and 0.29 (25%) in RPBE. In rev-vdW-DF2, all of them were too strong. RPBE's error is mostly that of NH₃ and two alkanes, which it binds too weakly or not at all. In rev-vdW-DF2, 7 differences between them of over 0.2 eV (0.61 on average) were 25% off, and 100% had the right sign. So rev-vdW-DF2 missed our pass mark (0.2 eV and 25%, with differences under 50% off and 85% right in sign). Trends between faces are barely tested. No measured case had a halogen, a precursor or a large ligand, or was on Mo or a compound.", "A random 75 early fragments were searched again, about three times as hard and from another seed. In rev-vdW-DF2 that found a state over 0.1 eV lower (3% of a mean formation energy) in 6 of them, by at most 0.8 eV. The larger ones among them had had about 50 to 65 starts on PET-MAD, where later ones have 112."], "first_starts_that_became_something_else_on_PET-MAD": {"CCH2CN*": 2}, "formation_energy_eV": {"reaction": "3 CH4(g) + NH3(g) → CH2CNC* + 6.5 H2(g)", "rev-vdW-DF2": 4.22, "r²SCAN+rVV10": 4.56, "optB88-vdW": 4.3, "RPBE": 5.67, "range": "1.45 eV, 31% of their mean size (0.34 eV without RPBE)", "signs": "agree"}, "in_rev-vdW-DF2": {"bonded": "C to 3 Rh; N to 1 Rh; C to 2 Rh; C to 1 Rh", "bonds_to_the_slab_Å": {"C1–Rh(s)": [1.95, 2.0, 2.08], "N2–Rh(s)": [2.23], "C3–Rh(s)": [2.03, 2.25], "C4–Rh(s)": [2.14]}, "own_bonds_Å": {"C1–N2": 1.35, "N2–C3": 1.39, "C3–C4": 1.45, "C4–H5": 1.1, "C4–H6": 1.1}, "bader_charge_e": -0.57, "bader_charges_e": {"C1": 0.18, "N2": -0.99, "C3": 0.22, "C4": -0.09, "H5": 0.05, "H6": 0.06}, "work_function_eV": {"clean": 5.43, "with_it": 5.32}, "d_band_centre_of_the_bonded_atoms_when_clean_eV": -1.77, "largest_move_of_a_slab_atom_Å": 0.16, "wavenumbers_cm-1": "181 215 268 363 386 424 456 517 574 631 882 913 1031 1126 1196 1383 2965 3049", "poses_and_their_eV_above_it_on_the_structures_mesh": [["C to 3 Rh; N to 1 Rh; C to 2 Rh; C to 1 Rh", 0.0], ["C to 3 Rh; N to 1 Rh; C to 2 Rh; C to 1 Rh", 0.03], ["C to 3 Rh; N to 1 Rh; C to 2 Rh; C to 1 Rh", 0.37], ["C to 3 Rh; C to 1 Rh (×2)", 0.39], ["C to 3 Rh; N to 1 Rh; C to 1 Rh", 0.57]], "structure_Å": "C1 0.00 0.00 1.25; N2 -1.02 -0.26 2.08; C3 -2.27 0.18 1.66; C4 -3.49 -0.44 2.15; H5 -3.36 -1.34 2.77; H6 -4.28 0.24 2.50; Rh(s) -1.32 -1.01 0.01; Rh(s) 1.42 -0.91 0.16; Rh(s) 0.07 1.53 0.03; Rh(s) -2.61 1.44 0.12; Rh(s) -4.02 -0.92 0.13"}, "run_times": ["a search for a fragment's poses with the learned potential PET-MAD (70 atoms): 349 s on 16 vCPUs (Intel Xeon).", "relaxations with a learned potential, and not DFT (70 atoms): 27 s on one shared H100.", "rev-vdW-DF2 relaxation of a slab, 6 runs (64 to 70 atoms): 27 to 146 s each on 16 vCPUs (AMD EPYC, Intel Xeon).", "rev-vdW-DF2 single point on a slab, with a search for lower electronic states, 3 runs (64 to 70 atoms): 18 to 331 s each on 16 vCPUs (AMD EPYC).", "r²SCAN+rVV10 single point on a slab, with a search for lower electronic states, 2 runs (64 to 70 atoms): 101 to 525 s each on 16 vCPUs (AMD EPYC, Intel Xeon).", "optB88-vdW single point on a slab, with a search for lower electronic states, 2 runs (64 to 70 atoms): 40 to 85 s each on 16 vCPUs (AMD EPYC, Intel Xeon).", "RPBE single point on a slab, with a search for lower electronic states, 2 runs (64 to 70 atoms): 29 to 100 s each on 16 vCPUs (AMD EPYC, Intel Xeon).", "rev-vdW-DF2 force constants of an adsorbate by finite differences in the DFT code (70 atoms): 1,975 s on 16 vCPUs (Intel Xeon)."]}